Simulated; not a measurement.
{"formula": "NaIn2I3", "space_group": "Immm", "property": "refractive index and optical absorption", "method": {"name": "r²SCAN+rVV10 by independent particles, moved to HSE06's gap, without excitons, local fields, phonons or spin–orbit coupling", "program": "dft", "known_error": "In our tests on 54 crystals with direct gaps over 1.2 eV, it missed the refractive index measured below the gap by 3% on average, while Abbe numbers were about a quarter too high, and absorption near the edge was often only half the measured."}, "notes": ["If p, d or f levels of I form a band edge, spin–orbit coupling mixes them, which can brighten a weak or forbidden transition, though not one that parity forbids.", "The onsets share the error of HSE06's gap. In our tests on 31 oxides and halides of Zn, Cd, Ga, In, Ge, Sn or Sb, HSE06's gap was nearly always narrower than the measured one, by 0.55 eV on average.", "Coordinates of k are in the reciprocal axes of the conventional cell.", "The remaining notes are on the crystal's structure and ground state.", "The gap of a halide in r²SCAN+rVV10 is typically 25 to 35% too narrow, by our tests."], "caution": "Some of these results are doubtful; see the notes after them.", "structure": {"cell": {"a": 4.64, "b": 6.767, "c": 14.647}, "sites": [["Na", "2a", 0, 0, 0], ["In", "4i", 0, 0, 0.3313], ["I", "2d", 0.5, 0, 0.5], ["I", "4j", 0.5, 0, 0.1493]], "relaxed_in": "r²SCAN+rVV10", "starting_structure": "a calculated one from the Alexandria database"}, "values": {"refractive_index_at_long_wavelengths": 2.41, "electronic_permittivity": 5.83, "refractive_index_at_589_nm": 2.71, "refractive_index_at_589_nm_by_polarisation": {"along a": 2.57, "along b": 2.87, "along c": 2.67}, "birefringence_at_long_wavelengths": 0.155, "birefringence_at_589_nm": 0.292, "abbe_number": null, "onset_of_direct_absorption_at_1_per_μm_eV": 2.4, "onset_above_band_gap_eV": 0.41, "onset_of_direct_absorption_at_10_per_μm_eV": 2.96, "direct_absorption_at_589_nm_per_μm": 0, "efficiency_of_an_ideal_solar_cell_0.5_μm_thick_by_direct_absorption_percent": 11.4}, "ground_state": {"method": "r²SCAN+rVV10", "program": "dft", "energy_above_hull_meV_per_atom": 52, "magnetic_order": "none"}, "notes_on_the_results": {"notes": ["Every transition is moved up by 0.36 eV, which makes the least direct gap 2.39 eV, as in HSE06. The band gap in HSE06 is 1.99 eV, and without phonons nothing is absorbed between the two.", "The transition across r²SCAN+rVV10's least direct gap, at the zone-boundary point k = (0.5, 0.5, 0), is weak: its Kane energy 2|p|²/m is 0.76 eV, as a mean over polarisations (1.3 along a, 1.0 along b and 0.00 along c). The first transition at that point whose mean Kane energy is 1 eV or more lies 1.04 eV higher.", "The polarisations' onsets lie close together: their spread, from where one reaches 1 per μm to where all do, is 0.04 eV.", "Up to 9 eV, the mean ε₂, smoothed by 0.1 eV, has a peak of 8.6 at 4.1 eV.", "The mean index rises by 0.3517 from 656 to 486 nm, for an Abbe number of 4.9, which doesn't count, since the crystal absorbs at or near those wavelengths.", "Sunlight (AM1.5G) offers 14.8 mA/cm² above the band gap of 1.99 eV, of which a film 500 nm thick on a mirror, with no reflection at its front, absorbs 7.4 by direct transitions. With only the radiative loss of a perfect absorber with that gap, a film's efficiency would be 11.4%. With so indirect a gap a real film also absorbs with a phonon's help, as silicon does, and could be far more efficient.", "Spin–orbit coupling, which is left out, narrows the least direct gap by 0.09 eV, and may move the onsets by as much."]}, "run_times": {"this_property": ["HSE06 single point with band energies (6 atoms, 48 k-points, bands at 5 k-points): 25 s on 16 vCPUs (Intel Xeon).", "r²SCAN+rVV10 single point with independent-particle optics (6 atoms, 64 k-points, 32-point k-mesh for the optics, 83 bands, k·p interpolation between the k-points): 70 s on 4 vCPUs (Intel Xeon).", "r²SCAN+rVV10 single point with independent-particle optics (6 atoms, 64 k-points, 1 k-point for the optics, 14 empty bands): 30 s on 4 vCPUs (Intel Xeon).", "Together these used 13 vCPU-minutes."]}}